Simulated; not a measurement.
{"formula": "UB4O8", "space_group": "C2/c", "property": "relaxed structure and formation energy", "method": {"name": "r²SCAN+U (U = 1 eV on uranium)", "program": "dft", "known_error": "On oxides and halides of Ce and uranium in our tests, it missed measured formation enthalpies by 0.04 eV per atom on average."}, "notes": ["A learned potential took the relaxation's first steps, and DFT finished it. No distortion of lower symmetry was looked for, except any that an order of spins or orbitals brings, so the crystal may be unstable against one.", "The values with spin–orbit coupling rest on a further run, with no atom moved and the spins started along c. All the others leave it out.", "The hull is built from a list of measured and predicted phases of these elements, in the same method. Most of those were relaxed by a learned potential and then loosely by DFT, which in a few left the potential's cell as it was.", "The energies of the metals with a U, and of O₂, F₂ and Cl₂, each have a shift that is fitted to measured formation enthalpies.", "A label such as B1 counts that element's sites, in the structure's order.", "Our list of phases has no other structure of this formula, so none was compared.", "The moments on uranium are the spins alone, without the orbital moment, which opposes the spin and is usually as large or larger. The real moments on uranium, and their order, may be quite different, or they may vanish.", "Uranium has no stable isotope, so this crystal is radioactive.", "The formation energy isn't corrected for spin–orbit coupling.", "In our tests on UO₂, CeO₂ and CeF₃, the gap in r²SCAN+U was about 1 to 3 eV too narrow (against the measured gaps in Chen and Kaltsoyannis, J. Phys. Chem. C 126, 11426, 2022; Lukens et al., Chemical Science, 2023; and Itoh et al., Journal of Luminescence, 2009).", "r²SCAN+U can choose the wrong magnetic order, or give one to a crystal that really has none."], "caution": "Some of these results are doubtful; see the notes after them.", "structure": {"cell": {"a": 15.898, "b": 4.222, "c": 7.264, "beta": 114.11}, "sites": [["U", "4e", 0, 0.1632, 0.25], ["B", "8f", 0.1402, 0.3129, 0.9959], ["B", "8f", 0.1951, 0.1963, 0.7047], ["O", "8f", 0.0519, 0.231, 0.9967], ["O", "8f", 0.132, 0.1953, 0.8015], ["O", "8f", 0.1547, 0.3493, 0.5109], ["O", "8f", 0.2164, 0.1455, 0.1691]], "relaxed_in": "r²SCAN+U (U = 1 eV on uranium)", "before_relaxation": {"source": "a calculated one from the Materials Project", "space_group": "C2/c", "cell": {"a": 16.067, "b": 4.252, "c": 7.287, "beta": 114.29}, "sites": [["U", "4e", 0, 0.1567, 0.25], ["B", "8f", 0.1403, 0.314, 0.9936], ["B", "8f", 0.1953, 0.195, 0.7036], ["O", "8f", 0.0516, 0.2313, 0.994], ["O", "8f", 0.1319, 0.1942, 0.7994], ["O", "8f", 0.1547, 0.3482, 0.5083], ["O", "8f", 0.2165, 0.1467, 0.1684]]}}, "values": {"formation_energy_eV_per_atom": -2.89, "energy_above_hull_meV_per_atom": 0, "band_gap_eV": 1.35, "gap_is_direct": true, "least_direct_gap_eV": 1.35, "density_g_per_cm3": 6.11, "volume_Å3_per_atom": 8.56, "magnetic_order": "ferromagnetic", "kind_of_order_is_decided_in_this_method": false, "net_moment_μB_per_formula_unit": 2.0, "band_gap_with_spin_orbit_eV": 1.26, "dimensions_of_bonding": 3, "is_polar": false, "nearest_neighbours_Å": {"B–O": 1.44, "U–O": 2.32}, "neighbours": {"U": "10 O (8 at 2.32 to 2.54 and 2 at 3.04 Å) [2 more O at 3.35 Å]", "B1 and B2": "4 O at 1.44 to 1.53 Å", "O1": "1 B at 1.45 Å and 3 U (1 at 2.32, 1 at 2.34 and 1 at 3.04 Å)", "O2 and O3": "2 B at 1.44 to 1.45 Å (121 to 132° apart) and 1 U at 2.49 to 2.54 Å", "O4": "3 B (1 at 1.49, 1 at 1.52 and 1 at 1.53 Å)"}, "shortest_distances_of_other_pairs_Å": {"U–B": 2.99, "U–U": 3.88}, "lowest_mixture_of_other_formulas": [{"formula": "UB2O5", "space_group": "C2/c", "share_of_atoms": 0.615, "formation_energy_eV_per_atom": -3.034, "structure_is_by_analogy": true}, {"formula": "B2O3", "space_group": "P3_121", "share_of_atoms": 0.385, "formation_energy_eV_per_atom": -2.632, "structure_is_from": "the Materials Project"}], "energy_above_that_mixture_meV_per_atom": -11}, "notes_on_the_results": {"notes": ["Another state ties with parallel spins, which are shown by convention.", "The lowest orders that were compared lie within 1 meV per magnetic atom of each other, so in this method the crystal would order only below about 10 K, if at all, unless other pairs of spins couple more strongly.", "Through its 10 O, U shares edges with 6 U and 4 B, and corners with 6 B. Through its 4 O, B1 shares edges with 2 U, and corners with 1 U and 4 B (B–O–B 115 to 132°). Through its 4 O, B2 shares corners with 2 U and 6 B (B–O–B 115 to 132°).", "The formation energy is relative to uranium's fitted energy, α-rhombohedral B and O₂'s fitted energy.", "The relaxed crystal is itself among the listed phases, one from the Materials Project, and the Materials Project or the COD lists a sample in its space group.", "The magnetic order is undecided, since the lowest states are too close to rank with confidence.", "The gap depends on the order: in r²SCAN+U and on the same k-points, another state, with opposed spins and no net moment, has a gap that is 0.46 eV wider.", "Occupations of the f shells' natural orbitals, out of 1 for each spin, with U = 1 eV on uranium: U, majority 0.99 × 2, 0.13, 0.07, 0.06, 0.05 × 2 and minority 0.09, 0.07, 0.05, 0.04 × 2, 0.03, 0.02. These 5f orbitals are found without spin–orbit coupling, which would mix them, so the real states are combinations of them.", "The electrons with a U may settle in several states, and this is the lowest that a search found in this cell.", "The band gap is direct, at Γ. Both edges of the gap belong to the majority spin."]}, "run_times": {"relaxation_and_ground_state": ["The learned potential PET-OMat, first guess at the structure, which DFT may not use (26 atoms): 9 s on 4 vCPUs (Intel Xeon).", "r²SCAN+U single point, 17 runs (spin-polarised): from 20 s (26 atoms, 48 k-points, light settings) to 1.8 min (52 atoms, 120 k-points) on 16 vCPUs (AMD EPYC), summing to 10 min.", "r²SCAN+U single point, 3 runs (26 atoms, light settings): from 11 s (48 k-points) to 24 s (24 k-points, spin-polarised) on 4 vCPUs (AMD EPYC), summing to 48 s.", "r²SCAN+U search for the lowest filling of the orbitals, 2 runs (26 atoms, 12 k-points, spin-polarised, light settings): 15 s to 2.2 min each on 4 vCPUs (AMD EPYC).", "r²SCAN+U relaxation (26 atoms, 48 k-points, spin-polarised, 8 steps): 99 s on 16 vCPUs (AMD EPYC).", "r²SCAN+U single point with band energies, 3 runs (26 atoms, spin-polarised): from 18 s (24 k-points, bands at 16 k-points) to 2.4 min (240 k-points, bands at 91 k-points) on 16 vCPUs, summing to 3.5 min.", "r²SCAN+U+SOC single point with band energies (26 atoms, 24 k-points, bands at 16 k-points): 68 s on 16 vCPUs (AMD EPYC).", "Together these used 4.7 vCPU-hours."]}}